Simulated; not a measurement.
{"formula": "C30H24F8N4O8", "space_group": "P-1", "property": "Bader charges", "method": {"name": "r²SCAN+rVV10, with Bader's analysis of the density", "program": "our DFT code", "known_error": "In our tests on over 100 crystals, our DFT code's and VASP's mean charges of an element differed by 0.01 e in the median, and by about 0.3 e at most, in perchlorates, where our DFT code's match a calculation with all the electrons."}, "notes": ["Sites are numbered by element in the order of the structure's list, and are given only where an element's atoms differ by 0.05 e or more.", "A Bader charge is not an oxidation state: in a salt it's usually smaller, and in an alloy it also counts how the atoms share the space.", "Our own script averages the atoms' charges, and gives any maximum of the density on a bond between two like atoms of a non-metal or metalloid to those atoms.", "The remaining notes are on the crystal's structure and ground state.", "The gap in r²SCAN+rVV10 is typically 20 to 30% too narrow, by our tests."], "caution": "The crystal's structure or ground state is in some doubt; see the notes after the results.", "values": {"mean_charges_e": {"C": 0.55, "H": 0.17, "O": -1.24, "N": -1.32, "F": -0.68}, "charges_of_unlike_sites_e": {"C1": 0.06, "C2": 1.8, "C3": 0.59, "C4": 0.48, "C5": 0.6, "C6": 0.0, "C7": 0.48, "C8": 0.55, "C9": 0.01, "C10": 0.35, "C11": 1.78, "C12": 0.6, "C13": 0.06, "C14": 0.6, "C15": 0.32, "H1": 0.16, "H2": 0.54, "H3": 0.1, "H4": 0.14, "H5": 0.66, "H6": 0.06, "H7": 0.11, "H8": 0.04, "H9": 0.06, "H10": 0.05, "H11": 0.05, "H12": 0.09, "N1": -1.38, "N2": -1.27}, "mean_basin_volumes_Å3": {"C": 8.4, "H": 5.3, "O": 16.8, "N": 12.2, "F": 14.6}}, "structure": {"cell": {"a": 8.537, "b": 9.768, "c": 9.747, "alpha": 95.12, "beta": 102.53, "gamma": 116.37}, "sites": [["C", "2i", 0.0286, 0.3841, 0.4265], ["C", "2i", 0.0617, 0.264, 0.3474], ["C", "2i", 0.0677, 0.5481, 0.6465], ["C", "2i", 0.0766, 0.832, 0.1592], ["C", "2i", 0.095, 0.4351, 0.5754], ["C", "2i", 0.1573, 0.741, 0.1402], ["C", "2i", 0.2234, 0.9084, 0.4068], ["C", "2i", 0.2777, 0.7309, 0.2604], ["C", "2i", 0.3069, 0.8185, 0.3967], ["C", "2i", 0.341, 0.5638, 0.1064], ["C", "2i", 0.3896, 0.19, 0.1651], ["C", "2i", 0.3806, 0.047, 0.9295], ["C", "2i", 0.4486, 0.0959, 0.0786], ["C", "2i", 0.4301, 0.9533, 0.854], ["C", "2i", 0.4664, 0.6225, 0.3742], ["H", "2i", 0.0158, 0.1563, 0.9283], ["H", "2i", 0.0603, 0.9919, 0.3065], ["H", "2i", 0.1271, 0.6782, 0.0326], ["H", "2i", 0.2398, 0.9769, 0.5072], ["H", "2i", 0.1699, 0.2196, 0.1725], ["H", "2i", 0.2019, 0.4692, 0.0575], ["H", "2i", 0.3946, 0.8157, 0.4934], ["H", "2i", 0.3754, 0.6449, 0.0341], ["H", "2i", 0.3959, 0.6026, 0.457], ["H", "2i", 0.4337, 0.5144, 0.1199], ["H", "2i", 0.3984, 0.2756, 0.5807], ["H", "2i", 0.5176, 0.4794, 0.6561], ["O", "2i", 0.0539, 0.1514, 0.4006], ["O", "2i", 0.0967, 0.293, 0.2294], ["O", "2i", 0.2222, 0.1587, 0.1067], ["O", "2i", 0.5082, 0.7185, 0.7217], ["N", "2i", 0.1107, 0.9148, 0.2903], ["N", "2i", 0.3603, 0.6438, 0.2471], ["F", "2i", 0.14, 0.592, 0.7895], ["F", "2i", 0.1885, 0.3766, 0.655], ["F", "2i", 0.2709, 0.094, 0.8531], ["F", "2i", 0.3625, 0.9165, 0.7112]], "relaxed_in": "r²SCAN+rVV10", "starting_structure": "a measured one from the Crystallography Open Database"}, "ground_state": {"method": "r²SCAN+rVV10", "program": "our DFT code", "energy_above_hull_meV_per_atom": 292, "magnetic_order": "none"}, "notes_on_the_results": {"notes": ["The basins leave out 2% of the cell, where the density is under 0.001 electrons per bohr³.", "The remaining notes are on the crystal's structure and ground state.", "The crystal's relaxation moved far from the starting structure.", "Its volume ends 11% smaller than in the measured structure from which it began. The calculation leaves out thermal and zero-point expansion."]}, "run_times": {"this_property": ["Our DFT code, r²SCAN+rVV10 single point with Bader charges (74 atoms, 72 k-points): 85 s on 16 vCPUs (Intel Xeon)."]}}